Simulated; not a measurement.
{"formula": "CoInTeO6", "space_group": "P312", "property": "piezoelectric response", "method": {"name": "r²SCAN+U (U = 2.3 eV on Co), from the Berry phases and stresses of strained cells, the Born charges and the vibrations at Γ, at 0 K", "program": "dft", "known_error": "In our tests of r²SCAN on three crystals like wurtzite, d₃₃ was 2 to 20% from the measured one, and a soft crystal's coefficients, or those whose electrons' and atoms' parts largely cancel, can be much further off."}, "notes": ["The coefficients are the independent ones of one domain, in Voigt's notation, with x along a and y in the plane of a and b. e is for a held strain, and d for a free crystal. Both change sign in the inverted crystal.", "The values leave out spin–orbit coupling.", "The remaining notes are on the crystal's structure and ground state.", "In a compound of low-spin Fe, Co or Ni without moments, the gap in r²SCAN+U can be too wide as well as too narrow."], "structure": {"cell": {"a": 4.982, "c": 4.623}, "sites": [["Co", "1a", 0, 0, 0], ["In", "1d", "1/3", "2/3", 0.5], ["Te", "1e", "2/3", "1/3", 0], ["O", "6l", 0.3301, 0.0239, 0.7729]], "relaxed_in": "r²SCAN+U (U = 2.3 eV on Co)", "starting_structure": "a guess, made by putting other elements into another crystal's structure, and relaxing or resizing it with learned potentials"}, "values": {"largest_longitudinal_e_C_per_m2": 0.17, "largest_longitudinal_d_pC_per_N": 0.8, "largest_shear_d_pC_per_N": 2.8, "size_of_hydrostatic_d_pC_per_N": 0.0, "largest_longitudinal_g_mV_m_per_N": 8.4, "largest_thickness_coupling_k2_percent": 0.1, "largest_shear_thickness_coupling_k2_percent": 0.5, "largest_clamped_film_e31f_C_per_m2": 0.38, "largest_harvesting_figure_GPa": 1.5, "e_C_per_m2": {"e14": -0.22, "e22": 0.17}, "d_pC_per_N": {"d14": -2.6, "d22": 0.8}, "elastic_constants_GPa": {"C11": 357, "C12": 140, "C13": 120, "C33": 235, "C44": 85.6, "C15": 2.6}}, "ground_state": {"method": "r²SCAN+U", "program": "dft", "energy_above_hull_meV_per_atom": 0, "magnetic_order": "none"}, "notes_on_the_results": {"notes": ["The longitudinal e is largest in size along the lattice's [1 −1 0], at +0.17 C/m². Of that, −0.08 comes from the electrons with the atoms held, and +0.25 from the atoms' shifts, to which the vibration at 533 cm⁻¹ (74% O and 24% Co, by kinetic energy) gives +0.17.", "A plate's most nearly longitudinal thickness vibration has a coupling k² of up to 0.1%, with the plate's normal along the lattice's [1 −1 0]. Along it, the static permittivity with the cell held is 10.7, and the stiffness against stretching is 357 GPa. A shear thickness vibration's k² is up to 0.5%, with the normal along (x, y, z) = (0.88, 0.00, 0.48). Its motion is along (x, y, z) = (0.00, 1.00, 0.00), with an e of 0.22 C/m² in size and a stiffness at zero field of 101 GPa. The static permittivity along that normal is 10.7.", "In a film that its substrate holds in the plane, the transverse coefficient e₃₁,f, which is the charge on its faces for a stretch in the plane, is up to 0.38 C/m² in size, with the film's normal along the lattice's [1 −1 0]. With that normal, e₃₁,f is −0.38 C/m² for a stretch along (x, y, z) = (0.41, 0.72, 0.56), against +0.09 for one across that. Of the −0.38, +0.13 comes from the electrons with the atoms held, and −0.51 from the atoms' shifts, which follow the vibration at 533 cm⁻¹ (74% O and 24% Co, by kinetic energy). The harvesting figure e₃₁,f²/ε is up to 1.5 GPa, with the normal along the lattice's [1 −1 0], where the film's relative permittivity is 10.7.", "In size, the largest longitudinal d is 0.8 pC/N, along the lattice's [1 −1 0]. The largest voltage coefficient g of a plate with electrodes on its faces, which is d over the free crystal's permittivity, both along its normal, is 8.4 mV m/N, along the lattice's [1 −1 0]. The largest shear coefficient of any cut is 2.8 pC/N in size, with the field along (x, y, z) = (−0.96, 0.00, 0.27), and the shear in the plane normal to the field. The crystal isn't polar, so an equal pressure on all sides gives no polarisation."]}, "run_times": {"this_property": ["r²SCAN+U DFPT Γ-point phonons, permittivity and Born charges with their ground state (9 atoms, 150 k-points, further k-points of its own for the field's response): 30 s on 16 vCPUs (AMD EPYC).", "r²SCAN+U single point with Berry-phase polarisation, 5 runs (9 atoms, 150 k-points): 6 to 12 s each on 4 vCPUs (AMD EPYC), summing to 45 s.", "Together these used 11 vCPU-minutes."]}}